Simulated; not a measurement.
{"formula": "C14H8Br2N2O2Re", "space_group": "P-1", "property": "electric field gradients and quadrupole couplings", "method": {"name": "r²SCAN+rVV10", "program": "dft", "known_error": "In our tests on 74 crystals, none a known magnet or with a U, 83 quadrupole couplings lay typically 10% from the measured ones, but small ones can be far off, and in four salts with nearly degenerate d orbitals Fe's Mössbauer splittings were mostly 1.6 to 3 times too large."}, "notes": ["The gradients are for atoms at rest. Vzz is the tensor's principal value of largest size. A coupling is the size of eQVzz/h, for the isotope's tabulated quadrupole moment Q (Stone, IAEA, INDC(NDS)-0833, 2021). A site's number counts its element's sites in the structure's order. The gradients are calculated with harder PAW data than usual, which can change the gradients at elements other than Re by about a tenth.", "Spin–orbit coupling is left out, which can move the gradients at and beside Re. In our tests it moved some heavy elements' by next to nothing, and Bi's in Bi₂Se₃ by over half.", "The gradients are those of the magnetic state, whose order, uneven filling of the orbitals or slight distortion can give a site a gradient or an asymmetry that the structure's symmetry forbids. Where it makes a site's atoms differ, the largest is given. An NQR line leaves out the hyperfine field of that order, which would split it.", "Our tests had no ²H, and no ¹⁴N in a molecule. Where water or a CH₃, NH₃ or NH₄ group turns, a measured coupling is an average, and can be far smaller.", "The remaining notes are on the crystal's structure and ground state.", "Without a U, the gap in r²SCAN+rVV10 of a compound with moments on an open d shell can be several times too narrow.", "The magnetic orders were compared without spin–orbit coupling, which is strong on Re, and can change which is lowest.", "r²SCAN+rVV10 can choose the wrong magnetic order, or give one to a crystal that really has none."], "caution": "Some of these results are doubtful; see the notes after them.", "values": {"sites": {"N1": {"Vzz_1e21_V_per_m2": -5.32, "asymmetry": 0.02, "isotope": "14N", "quadrupole_coupling_size_MHz": 2.63, "highest_NQR_line_MHz": 1.99}, "N2": {"Vzz_1e21_V_per_m2": -5.2, "asymmetry": 0.03, "isotope": "14N", "quadrupole_coupling_size_MHz": 2.57, "highest_NQR_line_MHz": 1.95}, "H1": {"Vzz_1e21_V_per_m2": 2.71, "asymmetry": 0.05, "isotope": "2H", "quadrupole_coupling_size_MHz": 0.187, "highest_NQR_line_MHz": 0.143}, "H2": {"Vzz_1e21_V_per_m2": 2.66, "asymmetry": 0.08, "isotope": "2H", "quadrupole_coupling_size_MHz": 0.184, "highest_NQR_line_MHz": 0.142}, "H3": {"Vzz_1e21_V_per_m2": 2.77, "asymmetry": 0.06, "isotope": "2H", "quadrupole_coupling_size_MHz": 0.192, "highest_NQR_line_MHz": 0.147}, "H4": {"Vzz_1e21_V_per_m2": 2.68, "asymmetry": 0.04, "isotope": "2H", "quadrupole_coupling_size_MHz": 0.185, "highest_NQR_line_MHz": 0.141}, "H5": {"Vzz_1e21_V_per_m2": 2.65, "asymmetry": 0.05, "isotope": "2H", "quadrupole_coupling_size_MHz": 0.183, "highest_NQR_line_MHz": 0.14}, "H6": {"Vzz_1e21_V_per_m2": 2.73, "asymmetry": 0.05, "isotope": "2H", "quadrupole_coupling_size_MHz": 0.188, "highest_NQR_line_MHz": 0.144}, "H7": {"Vzz_1e21_V_per_m2": 2.66, "asymmetry": 0.07, "isotope": "2H", "quadrupole_coupling_size_MHz": 0.184, "highest_NQR_line_MHz": 0.141}, "H8": {"Vzz_1e21_V_per_m2": 2.79, "asymmetry": 0.06, "isotope": "2H", "quadrupole_coupling_size_MHz": 0.193, "highest_NQR_line_MHz": 0.147}, "Re": {"Vzz_1e21_V_per_m2": 45.9, "asymmetry": 0.87, "Vzz_axis": "at 90° to its shortest bond (to C)", "isotope": "187Re", "quadrupole_coupling_size_MHz": 2151, "highest_NQR_line_MHz": 582}, "C1": {"Vzz_1e21_V_per_m2": 3.58, "asymmetry": 0.18}, "C2": {"Vzz_1e21_V_per_m2": 3.74, "asymmetry": 0.34}, "C3": {"Vzz_1e21_V_per_m2": 3.89, "asymmetry": 0.7}, "C4": {"Vzz_1e21_V_per_m2": -2.6, "asymmetry": 0.99}, "C5": {"Vzz_1e21_V_per_m2": -7.55, "asymmetry": 0.01}, "C6": {"Vzz_1e21_V_per_m2": 4.67, "asymmetry": 0.16}, "C7": {"Vzz_1e21_V_per_m2": 3.53, "asymmetry": 0.39}, "C8": {"Vzz_1e21_V_per_m2": 3.89, "asymmetry": 0.16}, "C9": {"Vzz_1e21_V_per_m2": -2.65, "asymmetry": 0.99}, "C10": {"Vzz_1e21_V_per_m2": 3.51, "asymmetry": 0.15}, "C11": {"Vzz_1e21_V_per_m2": 3.79, "asymmetry": 0.14}, "C12": {"Vzz_1e21_V_per_m2": -7.12, "asymmetry": 0.11}, "C13": {"Vzz_1e21_V_per_m2": 3.83, "asymmetry": 0.7}, "C14": {"Vzz_1e21_V_per_m2": 4.25, "asymmetry": 0.2}, "O1": {"Vzz_1e21_V_per_m2": 1.15, "asymmetry": 0.31, "isotope": "17O", "quadrupole_coupling_size_MHz": 0.714, "highest_NQR_line_MHz": 0.21}, "O2": {"Vzz_1e21_V_per_m2": 0.77, "asymmetry": 0.56, "isotope": "17O", "quadrupole_coupling_size_MHz": 0.474, "highest_NQR_line_MHz": 0.135}, "Br1": {"Vzz_1e21_V_per_m2": 31.5, "asymmetry": 0.62, "isotope": "79Br", "quadrupole_coupling_size_MHz": 235, "highest_NQR_line_MHz": 125}, "Br2": {"Vzz_1e21_V_per_m2": 32.4, "asymmetry": 0.75, "isotope": "79Br", "quadrupole_coupling_size_MHz": 242, "highest_NQR_line_MHz": 132}}}, "structure": {"cell": {"a": 6.621, "b": 9.219, "c": 12.529, "alpha": 109.37, "beta": 99.72, "gamma": 92.34}, "sites": [["N", "2i", 0.062, 0.0734, 0.3148], ["N", "2i", 0.3741, 0.041, 0.2034], ["H", "2i", 0.0671, 0.4552, 0.8135], ["H", "2i", 0.1129, 0.7896, 0.5784], ["H", "2i", 0.2134, 0.5148, 0.0787], ["H", "2i", 0.2579, 0.2792, 0.6699], ["H", "2i", 0.2811, 0.1164, 0.9572], ["H", "2i", 0.3176, 0.0091, 0.5615], ["H", "2i", 0.3816, 0.8651, 0.8437], ["H", "2i", 0.4852, 0.3602, 0.9743], ["Re", "2i", 0.2561, 0.2534, 0.2926], ["C", "2i", 0.0157, 0.2051, 0.7423], ["C", "2i", 0.0271, 0.6456, 0.1896], ["C", "2i", 0.086, 0.9075, 0.6233], ["C", "2i", 0.0999, 0.9266, 0.2578], ["C", "2i", 0.1268, 0.4348, 0.3649], ["C", "2i", 0.1687, 0.1811, 0.6747], ["C", "2i", 0.1833, 0.6292, 0.13], ["C", "2i", 0.2018, 0.0321, 0.6148], ["C", "2i", 0.2651, 0.9092, 0.1972], ["C", "2i", 0.3101, 0.7605, 0.134], ["C", "2i", 0.4117, 0.1143, 0.915], ["C", "2i", 0.4406, 0.3905, 0.2615], ["C", "2i", 0.4674, 0.9716, 0.8509], ["C", "2i", 0.4763, 0.7518, 0.0765], ["O", "2i", 0.0437, 0.5419, 0.4032], ["O", "2i", 0.4463, 0.5322, 0.7633], ["Br", "2i", 0.0015, 0.2102, 0.1064], ["Br", "2i", 0.4735, 0.2674, 0.4812]], "relaxed_in": "r²SCAN+rVV10", "starting_structure": "a measured one from the Crystallography Open Database"}, "ground_state": {"method": "r²SCAN+rVV10", "program": "dft", "energy_above_hull_meV_per_atom": 247, "magnetic_order": "antiferromagnetic", "kind_of_order_is_decided_in_this_method": false}, "notes_on_the_results": {"notes": ["By Löwdin's projections, Re's d orbitals hold 5.70 electrons, and dxy + dx²−y² − (dxz + dyz)/2 − dz² is +0.12, with z along the axis of Vzz. These counts move charge from anions to cations, so they compare only between sites with like neighbours, and to about 0.03 electron. A positive imbalance makes Vzz more positive, but uneven p orbitals, which aren't counted, often outweigh it.", "Where the asymmetry is near 1, Vzz's sign and axis say little.", "The remaining notes are on the crystal's structure and ground state.", "The magnetic order is undecided, since the lowest states are too close to rank with confidence.", "The gap depends on the order: in r²SCAN+rVV10 and on the same k-points, another state, with a net moment of 1.0 μB per formula unit, has a gap that is 0.13 eV narrower."]}, "run_times": {"this_property": ["r²SCAN+rVV10 single point with electric field gradients (58 atoms, 60 k-points, spin-polarised, 800 eV cutoff): 21 min on 16 vCPUs (Intel Xeon).", "r²SCAN+rVV10 single point (58 atoms, 60 k-points, spin-polarised): 9.2 min on 16 vCPUs (Intel Xeon).", "Together these used 8.1 vCPU-hours."]}}